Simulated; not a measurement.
{"formula": "AuInO2", "space_group": "R-3m", "property": "surface energy and band edges", "of": {"face": "(0 1 -1 2)", "termination": "O, with AuIn at 0.61 Å beneath it as cut"}, "method": {"name": "r²SCAN on a slab, with HSE06 for the band edges that are marked so", "program": "dft", "known_error": "In our tests on ten faces, ionisation energies were on average 0.4 eV off in HSE06 and 0.8 in r²SCAN, and up to 1.1 and 1.7 too low (MgO), and seven faces' affinities 0.3 and 0.4 eV off on average, and up to 0.9 and 1.2; the surface energy is untested."}, "notes": ["The cut breaks 9.3 In–O (2.18 Å) bonds per nm², for the two new faces together.", "The slab is bare and stoichiometric. A learned potential (PET-OMat) chose its cut and starting positions, from which r²SCAN relaxed it, with its middle held. A reconstruction may have been missed.", "The values leave out spin–orbit coupling.", "The remaining notes are on the crystal's structure and ground state.", "The gap of an oxide of Zn, Cd, In or tetravalent Sn in r²SCAN is often half the real one."], "structure": {"cell": {"a": 3.32, "c": 18.549}, "sites": [["Au", "3a", 0, 0, 0], ["In", "3b", 0, 0, 0.5], ["O", "6c", 0, 0, 0.1105]], "relaxed_in": "r²SCAN", "starting_structure": "a calculated one from the Open Quantum Materials Database", "slab": {"atoms": 32, "thickness_A": 22.0, "surface_cell": {"a": 3.32, "b": 6.47, "gamma": 90.0}}}, "values": {"surface_energy_J_per_m2": 0.78, "ionisation_energy_eV": 5.16, "electron_affinity_eV": 4.89, "ionisation_energy_hse06_eV": 5.56, "electron_affinity_hse06_eV": 4.52, "gap_at_face_eV": 0.27, "tensile_surface_stress_averaged_over_directions_N_per_m": 1.2, "outer_atoms_move_out_from_slab_middle_A": {"O": -0.04}}, "ground_state": {"method": "r²SCAN", "program": "dft", "energy_above_hull_meV_per_atom": 26, "magnetic_order": "none"}, "run_times": {"this_property": ["The learned potential PET-OMat, first guess at the structure, which DFT may not use (4 atoms): 16 s on 4 vCPUs (AMD EPYC).", "The learned potential PET-OMat, screening and relaxations of candidate slabs, 3 runs (at most 128 atoms): from 30 s (1 face) to 2.9 min (12 faces) on 16 vCPUs (AMD EPYC), summing to 4.3 min.", "r²SCAN relaxation in a fixed cell, 6 runs (cell with vacuum): from 17 s (28 atoms, 16 k-points, 4 steps) to 92 s (80 atoms, 12 k-points, 6 steps) on 16 vCPUs (Intel Xeon), summing to 4.4 min.", "r²SCAN single point, 7 runs (cell with vacuum): from 11 s (56 atoms, 9 k-points) to 92 s (80 atoms, 20 k-points) on 16 vCPUs, summing to 4.1 min.", "r²SCAN single point, 5 runs: from 16 s (4 atoms, 525 k-points) to 32 s (28 atoms, 9 k-points, cell with vacuum) on 4 vCPUs (Intel Xeon), summing to 2.1 min.", "r²SCAN single point with band energies, 3 runs (cell with vacuum): from 25 s (44 atoms, 25 k-points, bands at 29 k-points) to 4.6 min (80 atoms, 20 k-points, bands at 20 k-points) on 16 vCPUs, summing to 5.7 min.", "r²SCAN single point with band energies, 2 runs (4 atoms, bands at 1 k-point): 6 s (432 k-points) and 7 s (256 k-points) on 4 vCPUs (Intel Xeon).", "HSE06 single point with band energies (4 atoms, 256 k-points, bands at 1 k-point): 7 s on 16 vCPUs (AMD EPYC).", "HSE06 single point, 3 runs (cell with vacuum): from 39 s (24 atoms, 15 k-points) to 4.0 min (56 atoms, 9 k-points) on 16 vCPUs (Intel Xeon), summing to 6.0 min.", "Together these used 6.7 vCPU-hours.", "These runs were for 3 cuts of its faces together."]}}